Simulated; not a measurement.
{"material": "amorphous Fe₇₀B₁₈Mo₁₂", "nominal_atomic_percent": {"B": 18.0, "Fe": 70.0, "Mo": 12.0}, "how_its_cells_were_made": "The learned potential PET-OMat-S 1.0 cooled 4 melts of about 100 atoms (starting temperature 2700 to 2900 K) at 74 to 80 K/ps, with its pressure corrected to DFT's, to 45% of their starting temperature, and then to 300 K in a few ps. VASP, in r²SCAN at one k-point, with collinear spin from a ferromagnetic start, then relaxed each glass's atoms and volume at 0 K. So fast a quench leaves more disorder than a real glass has, and the composition may really crystallise or unmix.", "cell": "Number 4 of 4. One cell's values scatter about the glass's.", "atoms_in_the_cell": {"B": 18, "Fe": 70, "Mo": 12}, "structure": {"method": "A learned potential's quench, relaxed in r²SCAN by VASP.", "cubic_cell_side_angstrom": 10.39, "positions_angstrom": {"B": [[2.35, 1.75, 2.07], [8.39, 1.28, 8.3], [5.98, 7.51, 0.57], [3.94, 0.56, 10.08], [1.03, 7.45, 6.58], [6.13, 9.71, 6.87], [5.25, 1.63, 3.4], [6.92, 6.77, 3.69], [5.22, 5.59, 8.08], [3.53, 6.06, 3.13], [9.58, 1.52, 4.61], [10.27, 0.01, 5.28], [9.05, 2.98, 0.46], [8.21, 4.28, 5.35], [0.75, 8.77, 1.98], [5.62, 3.83, 8.64], [0.36, 3.1, 6.83], [7.4, 2.43, 0.89]], "Fe": [[8.69, 2.63, 6.74], [7.99, 6.38, 5.65], [6.34, 4.89, 4.34], [6.07, 1.47, 9.9], [0.05, 4.36, 1.3], [3.25, 8.96, 9.56], [10.23, 2.95, 9.05], [10.3, 6.32, 5.14], [7.99, 6.66, 1.56], [9.34, 4.72, 7.29], [0.1, 6.67, 2.32], [5.63, 0.47, 5.14], [7.79, 4.35, 1.33], [7.49, 2.36, 4.63], [7.61, 8.24, 7.26], [4.76, 9.89, 3.03], [0.54, 8.58, 4.19], [3.99, 5.26, 5.01], [2.47, 3.42, 5.24], [4.42, 1.5, 1.47], [4.11, 2.27, 8.87], [6.68, 8.49, 2.37], [4.36, 8.91, 6.1], [8.76, 7.71, 3.71], [5.56, 5.85, 2.2], [3.22, 1.44, 3.87], [7.64, 3.26, 9.15], [3.99, 6.64, 10.18], [0.4, 1.79, 0.89], [2.72, 10.09, 1.42], [9.97, 7.49, 0.07], [2.02, 2.93, 7.92], [9.02, 9.2, 1.76], [5.25, 3.57, 0.55], [2.3, 7.75, 2.9], [6.84, 0.7, 2.19], [10.11, 3.63, 4.9], [7.44, 6.0, 8.01], [8.81, 5.08, 3.42], [5.46, 9.62, 0.38], [9.52, 8.56, 6.01], [3.47, 1.35, 6.43], [9.69, 6.98, 7.9], [4.84, 7.49, 4.05], [0.5, 9.82, 0.2], [7.0, 10.11, 8.69], [6.36, 3.12, 2.64], [1.9, 7.69, 0.58], [9.48, 9.46, 8.59], [2.6, 7.21, 5.16], [5.04, 2.88, 5.08], [1.1, 3.06, 3.09], [2.83, 9.67, 4.49], [5.65, 6.61, 6.24], [3.66, 4.63, 9.21], [4.58, 10.35, 8.16], [9.04, 5.3, 9.82], [6.66, 4.19, 6.69], [8.97, 2.26, 2.58], [6.81, 8.63, 4.96], [1.23, 8.07, 8.69], [7.77, 8.02, 9.86], [6.12, 1.82, 7.3], [0.02, 1.0, 7.39], [1.2, 1.59, 5.45], [4.22, 7.92, 1.69], [1.56, 5.3, 3.76], [4.2, 3.93, 7.01], [8.47, 10.21, 3.83], [2.53, 5.47, 1.36]], "Mo": [[3.79, 3.72, 2.87], [8.62, 0.78, 0.06], [0.66, 0.44, 3.01], [6.33, 5.55, 10.07], [2.38, 3.05, 0.3], [1.94, 0.7, 9.04], [5.53, 7.89, 8.58], [1.25, 5.4, 9.37], [1.51, 5.18, 6.75], [8.12, 0.23, 6.33], [3.25, 6.86, 7.57], [1.78, 9.51, 6.73]]}}, "density": {"method": "The volume that VASP's r²SCAN gave after the learned potential's quench.", "known_error": "Against 31 measured amorphous metals it was 3% high on average, and its root-mean-square error in a change was 9%.", "g_per_cm3": 7.78}}